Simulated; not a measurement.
{"material": "amorphous Zr₀.₉Al₀.₁O₁.₆₇N₀.₁₉ on GaN", "family": "amorphous insulators on GaN and silicon carbide", "design": {"channel": "GaN", "host": "Zr", "guest": "Al", "share": 0.1, "nitrogen": 0.1}, "what": "band alignment of amorphous Zr₀.₉Al₀.₁O₁.₆₇N₀.₁₉ on GaN(0001)", "method": "The line-up is the mean of 10 stacks in r²SCAN, and the insulator's edges are the median of 6 vibrating cells in dielectric-dependent PBE0. All were quenched with the learned potential PET-MAD. The channel's edges are HSE06's, with spin–orbit coupling. The code is our DFT code, but for the channel's lattice and spin–orbit shift and the permittivity, which are VASP's. The interfaces are abrupt, with no interlayer. A stack has a gap if r²SCAN gives it over 0.3 eV at its one k-point. The others are averaged in, and the barriers are unsound if they are the majority. The optical permittivity is from r²SCAN in VASP.", "check_against_measurements": {"summary": "Barriers for holes were compared with 18 photoemission values from three groups, mostly of simple oxides on GaN. A change of insulator within one group's values was 0.63 eV off, against 1.03 eV for predicting no change, but among the metal oxides alone it was hardly better than predicting no change. Barriers for electrons failed the same check (1.6 eV off, no better than no change), and oxynitrides, the interface's own dipole and the other properties are unchecked.", "properties": {"barrier for holes": {"bar": "missed, with an error in a change of 0.63 eV, where 0.5 was allowed and predicting no change gives 1.03", "least_change_taken_as_resolved": "0.65 eV"}}, "failed": {"barrier for electrons": "an error in a change of 1.63 eV, against a bar of 0.50 and 1.60 for predicting no change"}}, "known_limit": "Against 12 measured cases on GaN and SiC, ten of this method's conduction edges were within about 0.8 eV, as often high as low. MgO's was about 3 eV too low, and that of an oxide of Al and Ti 1.5 eV too high. So a change in the barrier for electrons between insulators was no better than predicting none.", "caveats": ["By our own rule, a cell is partly crystallised if its cations' strongest Bragg peak is over half a perfect crystal's. Glassy ones have 0.15 to 0.4 of it, and some lie between.", "The hybrid's gaps of these glasses can miss those of real films by about 2 eV either way. Silica's is 9.9 eV against a measured 8.9 (Afanas'ev and Stesmans, 2000), and MgO's barriers on GaN are 2.3 eV for holes and 0.1 for electrons, against a measured 1.2 and 2.8 (Supardan and colleagues, 2019)."], "against_photoemission": "This very pair wasn't compared. In the check's ZrO₂ on GaN, the insulator's conduction edge over the channel's valence edge is 0.32 eV below one group's measured value, and the barrier for holes is 0.75 eV above one group's measured value. Nitrogen moves the valence edge, and this design may miss by another amount.", "percent_of_stacks_with_a_gap": 100.0, "channel_gap_ev": 3.154, "values": {"electron_barrier_ev": 1.103, "hole_barrier_ev": 0.562, "insulator_gap_ev": 4.819, "density_g_cm3": 5.091, "optical_permittivity": 4.628}, "standard_errors_of_sampling": {"electron_barrier_ev": 0.088, "hole_barrier_ev": 0.088, "insulator_gap_ev": 0.116, "density_g_cm3": 0.032, "optical_permittivity": 0.031}, "partly_crystallised_but_counted_with_the_rest": {"stacks": "0 of 10", "cells_of_the_glass": "0 of 6"}, "definitions": "The barrier for holes is the channel's valence edge less the insulator's, and that for electrons is the insulator's conduction edge less the channel's. By our own rule, the glass's valence edge passes over one filled level for every 20 anions, which in oxides usually puts it 0.2 to 0.7 eV under the highest, and with nitrogen can put it further. Its conduction edge passes over up to as many empty levels that are spread over fewer than ten atoms.", "run_times": ["r²SCAN and HSE06 on the channel's crystal in our DFT code (4 atoms): 11 s on 16 vCPUs (Intel Xeon).", "melt, quench and vibrations of the glass with PET-MAD, 6 runs (103 atoms): 1,138 to 2,050 s each on 4 vCPUs (AMD EPYC, Intel Xeon).", "r²SCAN relaxation of the glass in our DFT code, 6 runs (103 atoms): 181 to 484 s each on 16 vCPUs (AMD EPYC, Intel Xeon).", "levels of the glass in our DFT code, once with HSE06 and twice with dielectric-dependent PBE0, 6 runs (103 atoms): 314 to 489 s each on 16 vCPUs (Intel Xeon).", "melt and quench of the insulator on the channel with PET-MAD, 10 runs (285 atoms): 748 to 1,606 s each on 16 vCPUs (AMD EPYC, Intel Xeon).", "r²SCAN relaxation of the stack in our DFT code, 10 runs (375 atoms): 506 to 958 s each on 16 vCPUs (Intel Xeon)."]}